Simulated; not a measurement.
{"formula": "Ba3Ru2O7", "space_group": "I4/mmm", "property": "surface energy and work function", "of": {"face": "(1 0 3)", "terminations": ["Ba, with O at 0.93 Å, O at 1.69 Å, Ba at 1.93 Å and RuO at 2.68 Å beneath it as cut", "O, with RuO at 0.99 Å, Ba at 1.81 Å, O at 1.98 Å and O at 2.74 Å beneath it as cut"]}, "method": {"name": "r²SCAN on a slab", "program": "dft"}, "notes": ["The cut isn't flat, but goes round some atoms.", "The cut breaks 26.4 Ba–O (2.72 to 2.85 Å) and 4.1 Ru–O (2.02 Å) bonds per nm², for the two new faces together.", "The slab's two sides differ, so its energy and stress are their means, and any pair of numbers is in the order of the terminations.", "The slab is bare and stoichiometric. A learned potential (PET-OMat) chose its cut and starting positions, from which r²SCAN relaxed it, with its middle held.", "The remaining notes are on the crystal's structure and ground state.", "Without a U, r²SCAN can turn an insulating oxide or halide with moments into a metal.", "r²SCAN can give a metal moments that are too large, or that the real one lacks, and can choose the wrong order."], "caution": "Some of these results are doubtful; see the notes after them.", "structure": {"cell": {"a": 4.032, "c": 21.226}, "sites": [["Ba", "2a", 0, 0, 0], ["Ba", "4e", 0, 0, 0.1833], ["Ru", "4e", 0, 0, 0.4051], ["O", "2b", 0, 0, 0.5], ["O", "4e", 0, 0, 0.3112], ["O", "8g", 0, 0.5, 0.095]], "relaxed_in": "r²SCAN", "starting_structure": "a calculated one, made by putting other elements into a structure from the Materials Project or the Crystallography Open Database and relaxing it with the learned potential PET-OMat", "slab": {"atoms": 36, "thickness_A": 10.5, "surface_cell": {"a": 4.03, "b": 12.38, "gamma": 99.4}}}, "values": {"mean_surface_energy_J_per_m2": null, "work_function_eV": null}, "ground_state": {"method": "r²SCAN", "program": "dft", "energy_above_hull_meV_per_atom": 10, "magnetic_order": "ferromagnetic", "kind_of_order_is_decided_in_this_method": false}, "notes_on_the_results": {"notes": ["Those differ slightly, which adds to the error of any difference between the runs, and can by itself fail a check.", "The slab, or the cell that it's set against, may not have kept the crystal's state of spins and orbitals. So its figures are unreliable, and none is given as a value.", "The remaining notes are on the crystal's structure and ground state.", "The magnetic order is undecided, since the lowest states are too close to rank with confidence.", "The ground state leaves out spin–orbit coupling, which is strong on Ru, and can change or remove the moments, and with them the order and any gap."], "on_the_method": {"known_error": "None applies, since it gives no value."}}, "run_times": {"this_property": ["The learned potential PET-OMat, first guess at the structure, which DFT may not use (12 atoms): 11 s on 4 vCPUs (AMD EPYC).", "The learned potential PET-OMat, screening and relaxations of candidate slabs, 4 runs: from 94 s (at most 96 atoms, 1 face) to 3.9 min (at most 96 atoms, 12 faces) on 16 vCPUs, summing to 9.2 min.", "r²SCAN relaxation in a fixed cell (12 atoms, 81 k-points, spin-polarised, cell with vacuum, 4 steps): 24 s on 4 vCPUs (Intel Xeon 6975P-C).", "r²SCAN relaxation in a fixed cell (72 atoms, 20 k-points, spin-polarised, cell with vacuum, 6 steps): 11 s on one H100 GPU.", "r²SCAN relaxation in a fixed cell, 2 runs (spin-polarised, cell with vacuum, 7 steps): 2.5 min (72 atoms, 18 k-points) and 8.0 min (36 atoms, 27 k-points) on 16 vCPUs.", "r²SCAN single point, 2 runs (12 atoms, spin-polarised): 28 s (196 k-points, cell with vacuum) and 3.2 min (1,372 k-points) on 4 vCPUs.", "r²SCAN single point, 7 runs (spin-polarised): from 48 s (12 atoms, 1,330 k-points) to 3.7 min (72 atoms, 35 k-points, cell with vacuum) on 16 vCPUs (AMD EPYC), summing to 16 min.", "r²SCAN relaxation in a fixed cell (36 atoms, 27 k-points, spin-polarised, cell with vacuum, 10 steps): 29 min on 16 vCPUs (Intel Xeon).", "Together these used 18 vCPU-hours and 11 s of an H100.", "These runs were for 5 cuts of its faces together."]}}